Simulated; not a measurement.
{"formula": "Hg2CdTe2S", "space_group": "Cmc2_1", "property": "effective masses", "method": {"name": "r²SCAN+rVV10 without spin–orbit coupling or phonons, as the bare bands' conductivity masses, averaged over each edge's carriers at 300 K", "program": "The DFT code and BoltzTraP2 26.3.1"}, "notes": ["A carrier's mass is the harmonic mean over directions.", "The distance to the next band is the least at one k-point, among the states within 0.1 eV of the edge.", "A density-of-states mass gives the effective density of states at 300 K, and can lie under the conductivity mass where a band isn't parabolic.", "Spin–orbit coupling on its heavy atoms can change the masses markedly.", "The remaining notes are on the crystal's structure and ground state.", "The ground state's two gaps alone don't show whether spin–orbit coupling has inverted the bands.", "With spin–orbit coupling a gap in r²SCAN+rVV10 is usually too narrow, unless the bands are inverted, so it needn't be nearer the real one than the gap without."], "caution": "Some of these results are doubtful; see the notes after them.", "values": {"electron_mass_mₑ": 0.037, "electron_masses_by_direction_mₑ": {"along a": 0.032, "along b": 0.037, "along c": 0.043}, "electron_density_of_states_mass_mₑ": 0.031, "effective_density_of_conduction_states_at_300_K_per_cm3": 1.4e+17, "conduction_bottom_at": "Γ", "distance_to_the_next_conduction_band_eV": 1.05, "hole_mass_mₑ": 0.76, "hole_masses_by_direction_mₑ": {"along a": 0.59, "along b": 0.74, "along c": 1.1}, "hole_density_of_states_mass_mₑ": 0.99, "effective_density_of_valence_states_at_300_K_per_cm3": 2.5e+19, "valence_top_at": "Γ", "distance_to_the_next_valence_band_eV": 0.0}, "structure": {"cell": {"a": 13.361, "b": 7.68, "c": 7.307}, "sites": [["Hg", "8b", 0.1575, 0.1805, 0], ["Cd", "4a", 0, 0.3595, 0.4562], ["Te", "8b", 0.1608, 0.1709, 0.6125], ["S", "4a", 0, 0.3436, 0.1097]], "relaxed_in": "r²SCAN+rVV10", "starting_structure": "a calculated one from the Alexandria database"}, "ground_state": {"method": "r²SCAN+rVV10", "program": "dft", "energy_above_hull_meV_per_atom": 56, "magnetic_order": "none"}, "notes_on_the_results": {"notes": ["Spin–orbit coupling may invert these bands, which would make these masses false.", "The gap of these bands, 0.21 eV, is well under HSE06's with spin–orbit coupling, 0.47, so a light band's mass is probably too light.", "The remaining notes are on the crystal's structure and ground state.", "In r²SCAN+rVV10, a gap as narrow as this crystal's is often half the real one, or less."], "on_the_method": {"known_error": "These bands' gap is far from HSE06's, which our tests don't cover, and a light band's mass can then be off by a factor of two or more."}}, "run_times": {"this_property": ["r²SCAN+rVV10 single point with band energies, 6 runs (12 atoms, 72 k-points): from 12 s (bands at 36 k-points) to 39 s (bands at 320 k-points) on 16 vCPUs (AMD EPYC), summing to 2.7 min.", "r²SCAN+rVV10 single point with band energies (12 atoms, 72 k-points, bands at 1 k-point): 16 s on 4 vCPUs (AMD EPYC).", "BoltzTraP2, band interpolation and Boltzmann transport (12 atoms, 5 bands, 388 irreducible k-points): 8 s on 4 vCPUs (AMD EPYC).", "Together these used 45 vCPU-minutes."]}}